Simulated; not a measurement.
{"formula": "CaY4S4", "space_group": "C2/m", "property": "orbital make-up of the electronic states", "method": {"name": "r²SCAN, with Löwdin's projections of the states", "program": "our DFT code", "known_error": "In our tests on 61 crystals, our DFT code and VASP agreed within 0.05 eV on a centre and 1 point on a share nine times in ten, but another choice of orbitals often changes a share by 10 to 60% of itself, and typically moves a centre by 0.1 eV, or by 0.3 for an early metal's d and 0.7 for a metal's p."}, "notes": ["Our DFT code projects the states on free atoms' orbitals, made orthogonal by Löwdin's method, and our own script averages over energy, so counts and shares are approximate.", "A shell's centre is the mean energy of the middle 80% of its filled states, over all its element's atoms, and its marks are the means around their 10% and 90% points. Its count includes its share of the bonds, so a formally empty shell has one too.", "Energies are from the Fermi level, and states are counted down to −17 eV. A shell may have gaps between its marks, so its centre is a mean and needn't be a level. Weight in a distant band can pull a mark far out, and the centre too.", "Densities of states are of both spins, and are converged to about 5%, except beside narrow peaks and in dips. Those at the Fermi level are averaged over about 0.1 eV, so beside a steep edge they take in its tail.", "The rest of the states lies in shells that aren't named, such as most elements' outer s, or in no orbital, as between the atoms. Most metals' empty p shells aren't projected on, so their neighbours' counts and shares take in part of that weight.", "The empty d shell of Ca is projected on for the shares, and not for the counts.", "The d shells of Ca and Y are wide enough to take in part of the neighbours' states, so their weight in the filled states and at the Fermi level can be too high."], "structure": {"cell": {"a": 12.992, "b": 3.893, "c": 9.551, "beta": 120.29}, "sites": [["Ca", "2a", 0, 0, 0], ["Y", "4i", 0.1962, 0, 0.7871], ["Y", "4i", 0.4002, 0, 0.6017], ["S", "4i", 0.1993, 0, 0.3025], ["S", "4i", 0.3954, 0, 0.0967]], "relaxed_in": "r²SCAN", "starting_structure": "a calculated one from the Alexandria database"}, "values": {"filled_shells": {"Y 4d": {"electrons_per_atom": 2.1, "centre_eV": null, "lower_mark_eV": null, "upper_mark_eV": -0.3}, "S 3p": {"electrons_per_atom": 4.8, "centre_eV": -5.19, "lower_mark_eV": -6.2, "upper_mark_eV": -4.4}}, "states_at_the_fermi_level_per_eV_per_atom": 0.53, "mean_states_per_eV_per_atom_in_ranges_from_the_fermi_level": {"−1.5 to 0 eV": 0.38, "−0.3 to 0 eV": 0.39, "0 to 0.3 eV": 0.59, "0 to 1.5 eV": 0.57}, "shares_at_the_fermi_level_percent": {"Y 4d": 80, "S 3p": 6, "Ca 3d": 5, "the rest": 10}, "states_at_the_fermi_level_per_eV_per_atom_of_its_element": {"Ca 3d": 0.22, "Y 4d": 0.95, "S 3p": 0.067}}, "ground_state": {"method": "r²SCAN", "program": "our DFT code", "energy_above_hull_meV_per_atom": 38, "magnetic_order": "none"}, "notes_on_the_results": {"notes": ["Part of Y 4d lies far down, among the s bands, which pull its lower mark down to −9.9 eV, and can pull its centre too, which comes out at −3.05 eV, so neither is given as a value.", "Within 1.5 eV of the Fermi level the density of states, per eV and atom and averaged over about 0.1 eV, is highest (0.78) at +1.25 eV. Within 1.5 eV of the Fermi level it is lowest (0.33) at −1.20 eV."]}, "run_times": {"this_property": ["Our DFT code, r²SCAN single point with density of states, 2 runs (9 atoms, 10×10×10 k-mesh, 18×18×18 k-mesh for the density of states): 85 s to 1.8 min each on 16 vCPUs (AMD EPYC).", "Of these, the runs added for the analysis of the shells (methods run: r²SCAN) used 23 vCPU-minutes.", "Of these, the runs added for the analysis of the Fermi level (methods run: r²SCAN) used 29 vCPU-minutes.", "A calculation may also rest on runs that weren't added for it."]}}